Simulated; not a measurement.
{"formula": "Ba6Bi2AsS", "space_group": "P2_1/c", "property": "orbital make-up of the electronic states", "method": {"name": "r²SCAN+rVV10, with Löwdin's projections of the states", "program": "our DFT code", "known_error": "In our tests on 61 crystals, our DFT code and VASP agreed within 0.05 eV on a centre and 1 point on a share nine times in ten, but another choice of orbitals often changes a share by 10 to 60% of itself, and typically moves a centre by 0.1 eV, or by 0.3 for an early metal's d and 0.7 for a metal's p."}, "notes": ["Our DFT code projects the states on free atoms' orbitals, made orthogonal by Löwdin's method, and our own script averages over energy, so counts and shares are approximate.", "A shell's centre is the mean energy of the middle 80% of its filled states, over all its element's atoms, and its marks are the means around their 10% and 90% points. Its count includes its share of the bonds, so a formally empty shell has one too.", "Energies are from the Fermi level, and states are counted down to −17 eV. A shell may have gaps between its marks, so its centre is a mean and needn't be a level. Weight in a distant band can pull a mark far out, and the centre too.", "Densities of states are of both spins, and are converged to about 5%, except beside narrow peaks and in dips. Those at the Fermi level are averaged over about 0.1 eV, so beside a steep edge they take in its tail.", "The rest of the states lies in shells that aren't named, such as most elements' outer s, or in no orbital, as between the atoms. Most metals' empty p shells aren't projected on, so their neighbours' counts and shares take in part of that weight.", "The empty d shell of Ba is projected on for the shares, and not for the counts.", "The d shell of Ba is wide enough to take in part of the neighbours' states, so its weight at the Fermi level can be too high.", "These states are calculated without spin–orbit coupling, which would split Ba 5p and Bi 6p."], "caution": "The crystal's structure or ground state is in some doubt; see the notes after the results.", "structure": {"cell": {"a": 7.928, "b": 9.132, "c": 14.182, "beta": 123.72}, "sites": [["Ba", "4e", 0.1273, 0.0446, 0.2522], ["Ba", "4e", 0.2386, 0.6906, 0.0607], ["Ba", "4e", 0.3895, 0.1896, 0.0631], ["Bi", "4e", 0.2949, 0.0968, 0.7483], ["As", "2a", 0, 0, 0], ["S", "2d", 0.5, 0, 0.5]], "relaxed_in": "r²SCAN+rVV10", "starting_structure": "a calculated one from the Alexandria database"}, "values": {"filled_shells": {"Ba 5p": {"electrons_per_atom": 6.0, "centre_eV": -14.48, "lower_mark_eV": -14.8, "upper_mark_eV": -14.1}, "Bi 6s": {"electrons_per_atom": 1.9, "centre_eV": -10.43, "lower_mark_eV": -10.8, "upper_mark_eV": -10.3}, "Bi 6p": {"electrons_per_atom": 4.9, "centre_eV": -1.92, "lower_mark_eV": -2.6, "upper_mark_eV": -1.5}, "As 4s": {"electrons_per_atom": 1.8, "centre_eV": -9.82, "lower_mark_eV": -11.4, "upper_mark_eV": -9.8}, "As 4p": {"electrons_per_atom": 5.0, "centre_eV": -1.91, "lower_mark_eV": -3.1, "upper_mark_eV": -1.4}, "S 3p": {"electrons_per_atom": 5.5, "centre_eV": -3.82, "lower_mark_eV": -3.9, "upper_mark_eV": -3.2}}, "states_at_the_fermi_level_per_eV_per_atom": 0.38, "mean_states_per_eV_per_atom_in_ranges_from_the_fermi_level": {"−1.5 to 0 eV": 0.2, "−0.3 to 0 eV": 0.31, "0 to 0.3 eV": 0.42, "0 to 1.5 eV": 0.85}, "shares_at_the_fermi_level_percent": {"Ba 5d": 71, "Bi 6p": 6, "As 4p": 2, "Bi 6s": 1, "S 3p": 1, "the rest": 20}, "states_at_the_fermi_level_per_eV_per_atom_of_its_element": {"Ba 5d": 0.45, "Bi 6s": 0.014, "Bi 6p": 0.11, "As 4s": 0.009, "As 4p": 0.065, "S 3p": 0.028}}, "ground_state": {"method": "r²SCAN+rVV10", "program": "our DFT code", "energy_above_hull_meV_per_atom": 74, "magnetic_order": "ferromagnetic", "kind_of_order_is_decided_in_this_method": false}, "notes_on_the_results": {"notes": ["Within 1.5 eV of the Fermi level the density of states, per eV and atom and averaged over about 0.1 eV, is highest (1.35) at the lower end of that range. Unaveraged, it is under 0.002, as in a gap or a very light band, from about −1.28 to −0.63 eV.", "The remaining notes are on the crystal's structure and ground state.", "The magnetic order is undecided, since a rougher run with opposed spins, which are slight within the atomic spheres, ended near or below parallel spins and wasn't followed up. DFT often gives a metal weak moments that the real one lacks, so this one's may not be real."]}, "run_times": {"this_property": ["Our DFT code, r²SCAN+rVV10 single point with density of states, 2 runs (20 atoms, 60 k-points, 432-point k-mesh for the density of states, spin-polarised): 3.8 to 8.6 min each on 16 vCPUs.", "Of these, the runs added for the analysis of the shells (methods run: r²SCAN+rVV10) used 60 vCPU-minutes.", "Of these, the runs added for the analysis of the Fermi level (methods run: r²SCAN+rVV10) used 2.3 vCPU-hours.", "A calculation may also rest on runs that weren't added for it."]}}